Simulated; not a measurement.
{"formula": "KCuRu2O8", "space_group": "R-3", "property": "band gap", "method": {"name": "HSE06, without phonons or spin–orbit coupling", "program": "dft", "known_error": "In our tests on 44 magnetic insulators of 3d metals, HSE06 missed the measured gap, mostly an edge of absorption, by 0.7 eV on average, and was usually too wide."}, "notes": ["An atomic sphere holds only a third to three quarters of a 4d or 5d ion's spin.", "Coordinates of k are in the reciprocal axes of the conventional cell.", "The remaining notes are on the crystal's structure and ground state.", "r²SCAN binds monovalent Cu in oxides too weakly against divalent Cu and the metal, by about 0.1 eV for each Cu atom in our test against measurement. So it makes Cu₂O unstable against CuO and Cu, though the real one is stable.", "Without a U, r²SCAN can turn an insulating oxide or halide with moments into a metal.", "r²SCAN can give a metal moments that are too large, or that the real one lacks, and can choose the wrong order."], "caution": "Some of these results are doubtful; see the notes after them.", "structure": {"cell": {"a": 5.078, "c": 23.098}, "sites": [["K", "3a", 0, 0, 0], ["Cu", "3b", 0, 0, 0.5], ["Ru", "6c", 0, 0, 0.2416], ["O", "6c", 0, 0, 0.3163], ["O", "18f", 0.0028, 0.3511, 0.1158]], "relaxed_in": "r²SCAN", "starting_structure": "a calculated one from the Alexandria database"}, "values": {"band_gap_eV": 0.42, "gap_type": "direct", "valence_top_at": "zone-boundary point k = (0, 0.5, 1)", "conduction_bottom_at": "zone-boundary point k = (0, 0.5, 1)", "least_direct_gap_eV": 0.42, "sizes_of_the_largest_moments_within_atomic_spheres_μB": {"Cu": 0.8, "Ru": 0.66, "O": 0.14}}, "ground_state": {"method": "r²SCAN", "program": "dft", "energy_above_hull_meV_per_atom": 70, "band_gap_eV": 0.0, "magnetic_order": "ferrimagnetic", "kind_of_order_is_decided_in_this_method": false}, "notes_on_the_results": {"notes": ["Both edges belong to the majority spin.", "HSE06 can hold up moments and open a false gap in a compound of a 4d or 5d metal that is really a metal, as many ruthenates and molybdates are.", "The remaining notes are on the crystal's structure and ground state.", "The magnetic order is undecided, since the lowest states are too close to rank with confidence.", "The ground state leaves out spin–orbit coupling, which is strong on Ru, and can change or remove the moments, and with them the order and any gap."]}, "run_times": {"this_property": ["HSE06 single point with band energies, 3 runs (12 atoms, 81 k-points, spin-polarised): from 61 s (bands at 7 k-points) to 1.9 min (bands at 8 k-points) on 16 vCPUs (Intel Xeon), summing to 4.4 min.", "PBEsol+U single point, 7 runs (12 atoms, 16 k-points, spin-polarised): 5 to 27 s each on 4 vCPUs (Intel Xeon), summing to 2.0 min.", "PBEsol+U search for the lowest filling of the orbitals (12 atoms, 16 k-points, spin-polarised, light settings): 11 s on 4 vCPUs (Intel Xeon).", "Together these used 79 vCPU-minutes."]}}